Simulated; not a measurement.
{"formula": "Ca2ZrO4", "space_group": "Pbam", "property": "point defect", "of": {"defect": "Nb on Zr's site"}, "method": {"name": "r²SCAN supercell at one k-point, searched from several starting structures in PBEsol, relaxed in VASP, given its energies by single points in our DFT code, corrected for its size, and set against HSE06's band edges", "program": "VASP 6.6.1 for the supercells' structures, with our DFT code for their energies, our DFT code for the band edges and the permittivity, our DFT code for the search for higher spins, and pydefect 0.10.1 for the correction", "known_error": "Twenty donors' levels were 0.15 eV from measured ones on average, but the seven deeper than 0.1 eV were 0.4 off and the worst 1.4; formation energies were 0.5 eV off for Schottky and Frenkel pairs, nearly all in halides, and a like calculation of neutral oxygen vacancies was 0.8 eV off. All those tests but the oxygen vacancies' had VASP's energies for the supercells, and not our DFT code's. For those energies the cells weren't relaxed again in our DFT code, which would usually change the energies only slightly. A capture's relaxation and emission peak are more sensitive to that."}, "notes": ["Charges from +1 to −1 were calculated, in a supercell of 84 atoms whose images lie 11.4 Å apart. There, at one mean-value k-point, away from Γ, VASP relaxed eleven defect structures with PBEsol, and then, with r²SCAN, the best at each charge that the defect held. A relaxation stops, often at its first step in the second functional, once it is predicted to gain under 4 meV more in the first or 8 meV in the second, and that gain is counted. One that runs out of steps may have up to 50 meV left. The size correction (after Kumagai and Oba) uses a static permittivity of 13 to 25 by axis.", "Where Nb has a partly filled d or f shell, its levels are less sure, since r²SCAN misplaces such a shell.", "The remaining notes are on the crystal's structure and ground state.", "The gap in r²SCAN is typically 20 to 30% too narrow, by our tests."], "caution": "Some of these results are doubtful; see the notes after them.", "values": {"host_band_gap_eV": 5.46, "stable_charges": [1, 0, -1], "transition_levels": [{"charges": "+1/0", "above_valence_band_eV": 4.1, "below_conduction_band_eV": 1.37}, {"charges": "0/-1", "above_valence_band_eV": 4.97, "below_conduction_band_eV": 0.49}], "formation_energy_with_fermi_level_at_valence_band_top_eV": {"+1": -3.53, "0": 0.56, "-1": 5.54}, "formation_energy_with_fermi_level_in_mid_gap_eV": -0.8, "growth_for_these_energies": {"favours_the_defect": "most", "chemical_potentials_from_elements_at_0_K_eV": {"Nb": -0.39, "Zr": -2.74}, "in_equilibrium_with": ["solid CaO from the Materials Project", "solid CaNb₂O₄ from the Materials Project", "solid Ca₄Nb₂O₉ from the Materials Project"]}, "unpaired_electrons": {"+1": 0, "0": 1, "-1": 2}, "capture_of_a_carrier": {"charge_before": 0, "captures": "hole", "zero_phonon_line_eV": 4.1, "relaxation_energy_eV": 1.21, "mean_phonon_energy_meV": 67, "huang_rhys_factor": 18.0, "classical_barrier_to_nonradiative_capture_eV": 1.73, "emission_peak_if_radiative_eV": 2.89, "emission_width_at_300_K_eV": 0.72}}, "structure": {"cell": {"a": 5.716, "b": 9.854, "c": 3.289}, "sites": [["Ca", "4g", 0.0667, 0.3197, 0], ["Zr", "2b", 0, 0, 0.5], ["O", "4g", 0.2293, 0.0439, 0], ["O", "4h", 0.1389, 0.8055, 0.5]], "relaxed_in": "r²SCAN", "starting_structure": "a calculated one from the Open Quantum Materials Database"}, "ground_state": {"method": "r²SCAN", "program": "our DFT code", "energy_above_hull_meV_per_atom": 0, "magnetic_order": "none"}, "notes_on_the_results": {"notes": ["Aligned by the mean electrostatic potential, HSE06's valence-band top lies 0.74 eV below r²SCAN's, and its conduction-band bottom 0.37 eV above r²SCAN's, whose gap is 4.36 eV with the supercell's settings. Unless it is said below, a deep level stays put while those edges move, so its depth changes by that edge's shift.", "The formation energies and levels are from single points in our DFT code with r²SCAN, at the same k-point, on the structures that VASP relaxed: the perfect cell's and the defect's at charges of +1, 0 and −1. The elements' energies are our DFT code's too, as the chemical potentials are. The structures, the spins, the orbitals that decide which states count and the relaxation that follows a capture are VASP's. So are r²SCAN's own gap and band edges above, and the energy by which the perfect crystal traps a carrier, which therefore compares only roughly with the energies here.", "At a charge of +1, it has 6 O at 2.00 to 2.06 Å, where Zr had 6 O at 2.07 to 2.15 Å. At a charge of 0, with one unpaired electron and 83% of the atoms' spin on one Nb, it has 6 O at 2.00 to 2.18 Å, where Zr had 6 O at 2.07 to 2.15 Å. At a charge of −1, with two unpaired electrons and 87% of the atoms' spin on one Nb, it has 6 O at 2.11 to 2.29 Å, where Zr had 6 O at 2.07 to 2.15 Å.", "Where a closed shell's last filled and first empty orbitals lay close in energy and were at least partly localised, our DFT code relaxed it in r²SCAN both without spin and as a triplet. For the charge of −1, where they lay 0.77 eV apart, the triplet was then relaxed in VASP too, and there it lies 0.23 eV lower than the closed shell, and so takes its place. No state with opposed spins and no net moment was sought.", "At a charge of 0 the defect can capture a hole from the valence-band top, which frees 4.10 eV. The atoms then move, by 1.4 amu^½ Å in mass-weighted distance, and give 1.21 eV to phonons, so the emission peaks at 2.89 eV. Of that relaxation, 0.40 eV is the correction for the cell's size, mostly for the ions' polarisation beyond it. The motion and its forces are only those within the cell. By the forces that set off that motion, the phonons' mean energy is 67 meV, and so the Huang–Rhys factor is 18. That makes the band 0.67 eV wide at half its height in the cold, and 0.72 eV at 300 K. The two states' parabolas cross 1.7 eV up, which is the classical barrier to capture without light. Any error in HSE06's gap passes into these energies. Stiff modes rule the phonons' mean energy, so the Huang–Rhys factor is a lower bound. This isn't the light of a transition within Nb's own d or f shells, which wasn't calculated. The hole is taken from its band's edge, though by this method it first traps itself in this crystal, by 0.45 eV, which would lower the zero-phonon line by as much. In our tests in GaN, this method's emission peaks were 0.15 to 0.9 eV too low.", "O₂ is taken as no richer than at 1000 K and 1 bar, and all else is at 0 K. With the Fermi level less than 3.53 eV above the valence-band top its energy is below zero, so it would form until it had pushed the Fermi level back.", "By this method, the last electron at a charge of −1 is bound hardly more deeply, if at all, than one that traps itself in the perfect crystal, which gains 0.38 eV with its self-interaction avoided. So it may belong or pass to the host, and that charge may not be stable. Each charge's spin was chosen at a k-point that splits degenerate levels, and in PBEsol unless another came close there or a triplet was run as above, so a higher one may be the true one. Only the nearest neighbours are listed, so longer bonds may be left out. HSE06 often makes so wide a gap too narrow, by a few tenths of an eV or, in the widest, by over 2 eV, so levels may lie further from one edge or both than is given, and one just inside the true gap may be missed. The edges' error also passes into the formation energies of charged states, and of those with a shallow or localised carrier.", "The remaining notes are on the crystal's structure and ground state.", "Learned potentials relaxed some other structures of this formula and put them higher, and DFT didn't calculate them, so one may still be lower."]}, "run_times": {"this_property": ["Our DFT code, r²SCAN single point, 5 runs: from 11 s (84 atoms, 1 k-point) to 3.6 min (84 atoms, 1 k-point, spin-polarised, charged cell) on 4 vCPUs (Intel Xeon), summing to 6.7 min.", "Our DFT code, HSE06 single point with band energies (14 atoms, 30 k-points, bands at 1 k-point): 30 s on 16 vCPUs (AMD EPYC).", "Our DFT code, r²SCAN single point with band energies (14 atoms, 135 k-points, bands at 4 k-points): 13 s on 4 vCPUs (Intel Xeon 6975P-C).", "Our DFT code, r²SCAN DFPT Γ-point phonons, permittivity and Born charges with their ground state (14 atoms, 60 k-points, further k-points of its own for the field's response): 68 s on 4 vCPUs (Intel Xeon 6975P-C).", "pydefect, finite-size charge corrections, 14 runs: 2 to 3 s each on 4 vCPUs, summing to 29 s.", "Our DFT code, r²SCAN relaxation of a supercell's atoms, to compare its spins, 2 runs (84 atoms, 1 k-point): 51 s (2 steps) and 7.5 min (spin-polarised, 4 steps) on 4 vCPUs (Intel Xeon).", "Its runs, timed or not, include those on the perfect crystal, and any on an element, but not those behind its hull of competing phases."]}}